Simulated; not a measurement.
{"formula": "ZrIrCu4", "space_group": "F-43m", "property": "plasma frequency and Fermi velocity", "method": {"name": "r²SCAN", "program": "The DFT code and BoltzTraP2 26.3.1", "known_error": "In our tests on 28 metals, its plasma frequencies missed the measured ones by 13% in the median and were mostly too high, most of all in the magnets Fe and FeSn, at 1.7 and 2.6 times the measured."}, "notes": ["BoltzTraP2 interpolated the bands from 104 irreducible k-points. The sums over the Fermi surface are at 300 K, without spin–orbit coupling. The plasma frequency is Drude's, unscreened. All electrons are taken to have one mean free path λ, which isn't calculated. Correlations that make electrons heavier are left out."], "structure": {"cell": {"a": 6.819}, "sites": [["Zr", "4a", 0, 0, 0], ["Ir", "4c", 0.25, 0.25, 0.25], ["Cu", "16e", 0.6244, 0.6244, 0.6244]], "relaxed_in": "r²SCAN", "starting_structure": "a calculated one from the Alexandria database"}, "values": {"plasma_frequency_eV": 3.5, "rms_fermi_velocity_1e5_m_per_s": 2.72, "resistivity_times_mean_free_path_1e-16_ohm_m2": 11.7}, "ground_state": {"method": "r²SCAN", "program": "dft", "energy_above_hull_meV_per_atom": 26, "magnetic_order": "none"}, "notes_on_the_results": {"notes": ["On their own k-mesh, these sums have 0.84 states per eV and atom at the Fermi level."]}, "run_times": {"this_property": ["r²SCAN single point with band energies, 3 runs (6 atoms, 8×8×8 k-mesh): from 10 s (bands at 45 k-points) to 31 s (bands at 320 k-points) on 4 vCPUs (AMD EPYC), summing to 55 s.", "BoltzTraP2, band interpolation and Boltzmann transport, 2 runs (6 atoms, 4 bands): 3 s (45 irreducible k-points) and 3 s (104 irreducible k-points) on 4 vCPUs (Intel Xeon).", "Together these used 4.1 vCPU-minutes."]}}